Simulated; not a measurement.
{"formula": "SrAu2O4", "space_group": "I4_1/a", "property": "spin–orbit splittings at the band edges", "method": {"name": "r²SCAN with spin–orbit coupling", "program": "dft", "known_error": "In our tests on 11 semiconductors with no atom heavier than tellurium, r²SCAN's split-off energies were typically 5% under the measured ones (in Carrier and Wei, arXiv:cond-mat/0403409), while its gaps are usually too narrow, and its spin splittings have had only one test against measurement (Sakano et al., arXiv:1205.3005)."}, "notes": ["The bands, and so the gap, were made self-consistent with spin–orbit coupling, with no atom moved.", "The crystal has an inversion, which with time reversal keeps every level twofold, so no band's spins are split.", "Coordinates of k are in the reciprocal axes of the conventional cell.", "The remaining notes are on the crystal's structure and ground state.", "In our tests on compounds of Rh, Ir, Pd, Pt or Au with oxygen or a halogen, the gap in r²SCAN was typically 30 to 50% narrower than HSE06's, which may itself be too wide.", "With spin–orbit coupling a gap in r²SCAN is usually too narrow, so it needn't be nearer the real one than the gap without."], "structure": {"origin_choice": 2, "cell": {"a": 6.212, "c": 10.189}, "sites": [["Sr", "4a", 0, 0.25, 0.125], ["Au", "8d", 0, 0, 0.5], ["O", "16f", 0.151, 0.4692, 0.3269]], "relaxed_in": "r²SCAN", "starting_structure": "a measured one from the Crystallography Open Database"}, "values": {"r²SCAN_gap_without_the_coupling_eV": 1.95, "r²SCAN_gap_with_the_coupling_eV": 1.84, "valence_top_at": "Γ", "conduction_bottom_at": "near k = (0, 0, 0.31)", "valence_spin_splitting_meV": 0, "valence_spin_splitting_coefficient_α_eV_Å": 0, "conduction_spin_splitting_meV": 0, "conduction_spin_splitting_coefficient_α_eV_Å": 0}, "ground_state": {"method": "r²SCAN", "program": "dft", "energy_above_hull_meV_per_atom": 0, "magnetic_order": "none"}, "notes_on_the_results": {"notes": ["Without the coupling, neither edge is a threefold level that lies clear of the other bands, so no split-off energy is given."]}, "run_times": {"this_property": ["r²SCAN+SOC single point with band energies (14 atoms, 4×4×4 k-mesh, with a search for the band edges): 2.7 min on 16 vCPUs (AMD EPYC)."]}}